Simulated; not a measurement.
{"material": "amorphous Ga₂O₃ on monolayer MoTe₂", "family": "amorphous insulators on monolayer channels", "design": {"channel": "MoTe2", "host": "Ga", "guest": null, "share": 0.2, "nitrogen": 0}, "what": "one periodic stack of amorphous Ga₂O₃ and monolayer MoTe₂, with two interfaces", "formula": "Ga68Mo12H8O106Te24", "method": "A stack is periodic, with one perfect trigonal prismatic sheet of 12 formula units between the two faces of a film of the insulator. The film was melted and quenched alone by the learned potential PET-MAD, with every mass set to 25 u, and four hydrogens on each face, which extra anions balance (two H₂O in an oxide). Restraints kept it within 21 Å, the anions apart, and each hydrogen on an anion near its face. That potential, with D3's dispersion, laid the sheet on the film and set the stack's height. Then r²SCAN+rVV10 relaxed its atoms for up to about eight steps at Γ, and r²SCAN at one other k-point lined up the sheet and the film's middle by the potentials at their atoms. The insulator's edges are medians over 6 cells of the glass alone, which PET-MAD quenched and r²SCAN relaxed. They are from PBE0 with 1/ε∞ of exact exchange, in one snapshot of PET-MAD's zero-point and 300 K vibrations. The sheet is cut from the 2H crystal, as r²SCAN+rVV10 relaxes that. Its edges are the free sheet's in HSE06, each moved as spin–orbit coupling moves r²SCAN's. The code is our DFT code, but for the crystal, the spin–orbit shifts and the glass's ε∞, which are VASP's.", "check_against_measurements": {"summary": "This method failed its check, against 20 barriers for holes by photoemission on MoS₂ and WS₂ of one or more layers. A change of insulator was 1.31 eV off (root mean square), where 0.5 was allowed and predicting no change gives 1.28. The values were 1.0 eV off, and the worst, one each of TiO₂ and ZnO, 2.5 eV. Three changes of channel on silica were 0.95 eV off, against 0.57. Six conduction edges by internal photoemission were from 0.4 eV too low to 1.4 eV too high. These figures are from before hydrogen was tethered to the anions in the melt. The channel's gap, which the barrier for electrons subtracts, is unchecked, as are the density, the permittivity and the bonds.", "properties": {}}, "caveats": ["The barriers rest on the dipoles of the film's faces, which the potential and the assumed amount of hydrogen set, and the standard errors leave that out. The potential feels no long-range field, and nothing keeps a film unpolarised. So a stack's barriers are for the film's middle, between faces whose own can differ by 2 eV. An insulator that is grown on a sheet may meet it quite differently, and its screening of the sheet's gap isn't included.", "A stack has a gap if r²SCAN gives it over 0.3 eV at its one k-point. The others are averaged in, and the mean is unsound if they are the majority.", "By our own rule, a cell is partly crystallised if its cations' strongest Bragg peak is over half a perfect crystal's. Glassy ones have 0.15 to 0.4 of it, and some lie between.", "The hybrid's gaps of these glasses can miss those of real films by about 2 eV either way. Silica's is 9.9 eV against a measured 8.9 (Afanas'ev and Stesmans, 2000).", "The quick quench leaves defects in some films, such as molecules of water, or silicon with under four anions."], "this_stack": {"electron_barrier_ev": -0.632, "hole_barrier_ev": 3.944, "r2scan_gap_at_one_k_point_ev": 0.645}, "mean_of_all_stacks": {"electron_barrier_ev": -0.324, "hole_barrier_ev": 3.636, "percent_with_a_gap": 93.333}, "partly_crystallised": false, "strongest_bragg_peak_of_the_cations": 0.157, "closest_pair_across_without_hydrogen": {"atoms": "Te–O", "angstrom": 3.03}, "hydrogens_on_no_anion": 0, "quench_ps": 15.3, "structure_from_learned_potential": {"lattice_angstrom": [[12.271, 0.0, 0.0], [-6.135, 10.627, 0.0], [0.0, 0.0, 27.132]], "sites_fractional": [["Mo", 0.1669, 0.651, 0.0664], ["Te", 0.8336, 0.3189, 0.9995], ["Te", 0.8366, 0.3187, 0.131], ["Mo", 0.3326, 0.9836, 0.0665], ["Te", 0.0005, 0.6515, 0.0009], ["Te", 0.0007, 0.6517, 0.1331], ["Mo", 0.1671, 0.1508, 0.0662], ["Te", 0.8329, 0.8195, 0.001], ["Te", 0.8311, 0.8176, 0.1329], ["Mo", 0.3319, 0.4831, 0.0642], ["Te", 0.9998, 0.1498, 1.0], ["Te", 0.0003, 0.1522, 0.1323], ["Mo", 0.499, 0.8177, 0.0656], ["Te", 0.1664, 0.486, 0.9985], ["Te", 0.168, 0.4842, 0.1317], ["Mo", 0.4997, 0.3184, 0.0657], ["Te", 0.1661, 0.9828, 0.0002], ["Te", 0.1668, 0.9847, 0.133], ["Mo", 0.6663, 0.6513, 0.0655], ["Te", 0.3326, 0.3159, 0.9988], ["Te", 0.3332, 0.3193, 0.1317], ["Mo", 0.8321, 0.9852, 0.0668], ["Te", 0.4996, 0.6515, 0.9987], ["Te", 0.4978, 0.6486, 0.1297], ["Mo", 0.6669, 0.1519, 0.0659], ["Te", 0.332, 0.8174, 0.9998], ["Te", 0.3337, 0.8171, 0.1329], ["Mo", 0.8341, 0.4854, 0.0662], ["Te", 0.4992, 0.1506, 0.0001], ["Te", 0.4996, 0.1513, 0.1322], ["Mo", 0.9995, 0.818, 0.0671], ["Te", 0.6673, 0.485, 0.9995], ["Te", 0.6662, 0.4849, 0.1321], ["Mo", 0.0018, 0.3189, 0.0651], ["Te", 0.6664, 0.9847, 0.9999], ["Te", 0.6642, 0.9843, 0.1324], ["Ga", 0.1974, 0.1512, 0.6739], ["O", 0.637, 0.3611, 0.6972], ["O", 0.7167, 0.2496, 0.445], ["O", 0.1853, 0.4473, 0.5517], ["O", 0.1011, 0.1544, 0.7267], ["O", 0.3836, 0.7479, 0.6298], ["O", 0.2184, 0.5022, 0.3858], ["O", 0.5264, 0.3757, 0.7907], ["Ga", 0.4792, 0.8543, 0.3885], ["O", 0.9643, 0.3748, 0.3908], ["Ga", 0.2075, 0.7766, 0.4167], ["Ga", 0.6897, 0.9085, 0.6853], ["Ga", 0.3158, 0.982, 0.5111], ["O", 0.3006, 0.8425, 0.724], ["O", 0.2537, 0.0316, 0.6744], ["O", 0.0275, 0.571, 0.558], ["O", 0.141, 0.3735, 0.6903], ["O", 0.2105, 0.5971, 0.2843], ["Ga", 0.9275, 0.0723, 0.7261], ["O", 0.646, 0.74, 0.6672], ["Ga", 0.038, 0.89, 0.4656], ["O", 0.4669, 0.7455, 0.4345], ["Ga", 0.5642, 0.6623, 0.35], ["Ga", 0.1594, 0.3476, 0.6176], ["O", 0.1668, 0.7851, 0.8248], ["O", 0.3542, 0.5244, 0.2325], ["Ga", 0.2608, 0.5414, 0.6838], ["Ga", 0.702, 0.3885, 0.4636], ["O", 0.3649, 0.2599, 0.7018], ["Ga", 0.0668, 0.8604, 0.3405], ["O", 0.4975, 0.4975, 0.7047], ["O", 0.8529, 0.0381, 0.573], ["O", 0.3952, 0.9553, 0.6406], ["O", 0.1579, 0.608, 0.6713], ["Ga", 0.3304, 0.6213, 0.5807], ["Ga", 0.401, 0.7895, 0.7584], ["Ga", 0.2727, 0.1957, 0.5475], ["O", 0.9615, 0.3738, 0.4897], ["O", 0.7083, 0.7604, 0.567], ["O", 0.6379, 0.6022, 0.3938], ["Ga", 0.1106, 0.6099, 0.8079], ["O", 0.4123, 0.6164, 0.5243], ["Ga", 0.0195, 0.4155, 0.5528], ["O", 0.2631, 0.0091, 0.7886], ["O", 0.0933, 0.6454, 0.3697], ["O", 0.8713, 0.7429, 0.6637], ["Ga", 0.6388, 0.845, 0.2652], ["O", 0.6279, 0.0088, 0.3981], ["Ga", 0.0031, 0.283, 0.3473], ["Ga", 0.8085, 0.6608, 0.4018], ["Ga", 0.8443, 0.5294, 0.7927], ["Ga", 0.6335, 0.5532, 0.8032], ["O", 0.1019, 0.8444, 0.4101], ["Ga", 0.2905, 0.3927, 0.3854], ["Ga", 0.1006, 0.4566, 0.4385], ["O", 0.4567, 0.9239, 0.8068], ["O", 0.1541, 0.3389, 0.459], ["O", 0.2514, 0.044, 0.5691], ["O", 0.4046, 0.5141, 0.3367], ["Ga", 0.2618, 0.7868, 0.6574], ["O", 0.6495, 0.5583, 0.5017], ["Ga", 0.3201, 0.929, 0.8353], ["O", 0.4668, 0.1234, 0.3894], ["O", 0.3692, 0.626, 0.7315], ["O", 0.984, 0.3011, 0.6035], ["Ga", 0.345, 0.0179, 0.7281], ["O", 0.5636, 0.8379, 0.733], ["O", 0.6014, 0.5039, 0.6135], ["Ga", 0.8652, 0.7753, 0.735], ["O", 0.6403, 0.9549, 0.623], ["Ga", 0.7263, 0.6771, 0.6242], ["Ga", 0.7623, 0.3506, 0.666], ["Ga", 0.3087, 0.4493, 0.5034], ["O", 0.943, 0.8058, 0.8105], ["O", 0.7413, 0.8545, 0.3795], ["O", 0.9507, 0.9004, 0.524], ["O", 0.2759, 0.389, 0.784], ["O", 0.6963, 0.2297, 0.33], ["Ga", 0.1065, 0.6554, 0.3007], ["O", 0.748, 0.1704, 0.5432], ["O", 0.9411, 0.1955, 0.7727], ["Ga", 0.6304, 0.1596, 0.3908], ["Ga", 0.6924, 0.8988, 0.5671], ["Ga", 0.1443, 0.6983, 0.5175], ["O", 0.2212, 0.0237, 0.343], ["Ga", 0.142, 0.1097, 0.3679], ["O", 0.6686, 0.7253, 0.2959], ["Ga", 0.8168, 0.1472, 0.6128], ["O", 0.0024, 0.9738, 0.3345], ["O", 0.9977, 0.605, 0.7537], ["Ga", 0.5364, 0.6632, 0.7205], ["O", 0.3296, 0.1292, 0.4845], ["O", 0.7464, 0.5614, 0.8492], ["O", 0.1465, 0.6228, 0.4587], ["O", 0.3579, 0.9966, 0.8957], ["Ga", 0.4198, 0.7712, 0.494], ["O", 0.2892, 0.6641, 0.8094], ["O", 0.4871, 0.2518, 0.6098], ["O", 0.1376, 0.8431, 0.5084], ["O", 0.8889, 0.5112, 0.6477], ["O", 0.7071, 0.2173, 0.6257], ["Ga", 0.3541, 0.5551, 0.8143], ["O", 0.0428, 0.8651, 0.725], ["O", 0.434, 0.0551, 0.2806], ["O", 0.9618, 0.5723, 0.8463], ["O", 0.8757, 0.1101, 0.4566], ["Ga", 0.3706, 0.0801, 0.6167], ["O", 0.707, 0.2631, 0.2371], ["O", 0.1083, 0.7966, 0.2868], ["O", 0.8182, 0.5113, 0.4181], ["Ga", 0.9605, 0.6378, 0.6029], ["Ga", 0.9123, 0.6927, 0.8621], ["O", 0.3455, 0.8778, 0.4658], ["O", 0.2244, 0.2418, 0.6154], ["O", 0.529, 0.617, 0.792], ["O", 0.2948, 0.7389, 0.5457], ["O", 0.1093, 0.7764, 0.6286], ["O", 0.655, 0.3511, 0.5305], ["Ga", 0.8341, 0.8501, 0.3243], ["Ga", 0.1145, 0.3146, 0.7551], ["O", 0.3554, 0.5207, 0.8792], ["O", 0.9322, 0.2675, 0.2813], ["O", 0.8371, 0.6496, 0.5728], ["O", 0.5507, 0.8799, 0.5364], ["Ga", 0.6207, 0.2034, 0.5652], ["O", 0.5078, 0.1188, 0.7494], ["Ga", 0.3582, 0.0099, 0.3398], ["O", 0.3894, 0.3632, 0.5334], ["Ga", 0.3139, 0.6046, 0.3337], ["O", 0.3895, 0.4719, 0.4426], ["Ga", 0.8061, 0.7287, 0.5215], ["O", 0.8847, 0.731, 0.3443], ["O", 0.9702, 0.7908, 0.9157], ["Ga", 0.048, 0.872, 0.6575], ["O", 0.8225, 0.9421, 0.266], ["O", 0.8886, 0.3529, 0.7055], ["O", 0.7622, 0.6056, 0.7548], ["Ga", 0.3997, 0.3759, 0.7506], ["Ga", 0.404, 0.208, 0.4272], ["Ga", 0.9949, 0.0203, 0.5714], ["O", 0.8708, 0.7475, 0.4582], ["O", 0.8712, 0.1176, 0.3539], ["O", 0.4789, 0.7547, 0.3348], ["O", 0.5526, 0.3595, 0.4366], ["O", 0.9189, 0.4993, 0.307], ["O", 0.1067, 0.1593, 0.532], ["Ga", 0.5486, 0.5097, 0.4469], ["Ga", 0.1021, 0.8659, 0.7862], ["O", 0.7607, 0.35, 0.7883], ["O", 0.3039, 0.246, 0.3911], ["O", 0.5175, 0.7836, 0.22], ["O", 0.3144, 0.5034, 0.6274], ["O", 0.8227, 0.9028, 0.7333], ["O", 0.1372, 0.2621, 0.3511], ["O", 0.0695, 0.0484, 0.4334], ["Ga", 0.0009, 0.5261, 0.6973], ["O", 0.062, 0.4359, 0.7863], ["Ga", 0.8219, 0.2144, 0.4839], ["O", 0.336, 0.8576, 0.3663], ["Ga", 0.4801, 0.9095, 0.5952], ["O", 0.0411, 0.0088, 0.6351], ["Ga", 0.5647, 0.4341, 0.5516], ["O", 0.8259, 0.079, 0.677], ["Ga", 0.893, 0.3175, 0.7715], ["Ga", 0.8298, 0.3386, 0.288], ["Ga", 0.9366, 0.5088, 0.3765], ["Ga", 0.5955, 0.1165, 0.2778], ["O", 0.4704, 0.0493, 0.5555], ["Ga", 0.5954, 0.2862, 0.7594], ["Ga", 0.0515, 0.1647, 0.4692], ["Ga", 0.5104, 0.3759, 0.661], ["Ga", 0.8369, 0.0889, 0.2872], ["Ga", 0.7816, 0.0055, 0.4031], ["O", 0.6658, 0.0172, 0.2734], ["H", 0.4625, 0.6937, 0.2266], ["H", 0.3772, 0.4948, 0.2617], ["H", 0.2842, 0.5356, 0.243], ["H", 0.6694, 0.3112, 0.2253], ["H", 0.9919, 0.8738, 0.9042], ["H", 0.3369, 0.4352, 0.8831], ["H", 0.5038, 0.0034, 0.7878], ["H", 0.4473, 0.0349, 0.9006]]}, "structure_after_r2scan": {"lattice_angstrom": [[12.271, 0.0, 0.0], [-6.135, 10.627, 0.0], [0.0, 0.0, 27.132]], "sites_fractional": [["Mo", 0.1822, 0.6202, 0.0679], ["Te", 0.8496, 0.2877, 0.0019], ["Te", 0.8534, 0.2878, 0.1342], ["Mo", 0.346, 0.9515, 0.069], ["Te", 0.0143, 0.6219, 0.0029], ["Te", 0.0162, 0.6202, 0.135], ["Mo", 0.184, 0.1203, 0.0696], ["Te", 0.8465, 0.7877, 0.0043], ["Te", 0.8478, 0.7876, 0.1366], ["Mo", 0.348, 0.4528, 0.0681], ["Te", 0.016, 0.1185, 0.0031], ["Te", 0.0167, 0.1222, 0.1352], ["Mo", 0.5147, 0.7881, 0.0686], ["Te", 0.1828, 0.4543, 0.0011], ["Te", 0.182, 0.4541, 0.1341], ["Mo", 0.515, 0.288, 0.069], ["Te", 0.1807, 0.953, 0.0031], ["Te", 0.1821, 0.9536, 0.1364], ["Mo", 0.6827, 0.6201, 0.0696], ["Te", 0.3486, 0.2861, 0.0023], ["Te", 0.3492, 0.2887, 0.1356], ["Mo", 0.8478, 0.9541, 0.0699], ["Te", 0.5167, 0.621, 0.0025], ["Te", 0.5148, 0.6198, 0.1338], ["Mo", 0.6845, 0.1215, 0.0689], ["Te", 0.3484, 0.7876, 0.0017], ["Te", 0.3467, 0.7854, 0.1349], ["Mo", 0.8489, 0.4531, 0.0688], ["Te", 0.5156, 0.1203, 0.0038], ["Te", 0.5146, 0.1189, 0.1345], ["Mo", 0.0145, 0.7884, 0.0698], ["Te", 0.6823, 0.4542, 0.0026], ["Te", 0.6825, 0.4527, 0.1353], ["Mo", 0.0173, 0.2881, 0.0677], ["Te", 0.6828, 0.9544, 0.0027], ["Te", 0.6811, 0.954, 0.1352], ["Ga", 0.1947, 0.1579, 0.6741], ["O", 0.6303, 0.3645, 0.6953], ["O", 0.7152, 0.2572, 0.4423], ["O", 0.1807, 0.4529, 0.5522], ["O", 0.0976, 0.162, 0.7261], ["O", 0.3807, 0.7547, 0.6303], ["O", 0.2178, 0.5089, 0.3863], ["O", 0.5244, 0.3835, 0.7895], ["Ga", 0.4781, 0.8594, 0.3887], ["O", 0.9621, 0.3817, 0.3905], ["Ga", 0.2037, 0.7822, 0.4167], ["Ga", 0.6869, 0.9151, 0.6856], ["Ga", 0.3094, 0.9891, 0.5108], ["O", 0.2975, 0.8489, 0.723], ["O", 0.2511, 0.0392, 0.6736], ["O", 0.0229, 0.577, 0.5574], ["O", 0.1353, 0.38, 0.6891], ["O", 0.2007, 0.594, 0.2851], ["Ga", 0.9243, 0.0783, 0.7264], ["O", 0.6424, 0.7468, 0.6667], ["Ga", 0.0321, 0.895, 0.4654], ["O", 0.473, 0.7601, 0.4373], ["Ga", 0.5589, 0.6635, 0.347], ["Ga", 0.1556, 0.3547, 0.6171], ["O", 0.1652, 0.7903, 0.8217], ["O", 0.3529, 0.5207, 0.2358], ["Ga", 0.2569, 0.5474, 0.6834], ["Ga", 0.6989, 0.3944, 0.4621], ["O", 0.36, 0.2666, 0.7022], ["Ga", 0.0652, 0.8674, 0.3409], ["O", 0.4911, 0.5036, 0.7037], ["O", 0.8495, 0.044, 0.5739], ["O", 0.3896, 0.9617, 0.6398], ["O", 0.1537, 0.6134, 0.67], ["Ga", 0.3268, 0.6282, 0.5809], ["Ga", 0.3968, 0.7955, 0.7578], ["Ga", 0.2696, 0.2042, 0.549], ["O", 0.959, 0.3831, 0.4886], ["O", 0.7039, 0.7673, 0.5665], ["O", 0.6333, 0.6075, 0.3926], ["Ga", 0.1072, 0.6163, 0.8061], ["O", 0.4061, 0.6233, 0.524], ["Ga", 0.0157, 0.4219, 0.552], ["O", 0.2596, 0.015, 0.7878], ["O", 0.0903, 0.6496, 0.3706], ["O", 0.8672, 0.75, 0.6633], ["Ga", 0.6435, 0.8552, 0.2596], ["O", 0.6271, 0.0155, 0.3961], ["Ga", 0.9993, 0.2901, 0.346], ["Ga", 0.8045, 0.6693, 0.4003], ["Ga", 0.8407, 0.5373, 0.7911], ["Ga", 0.6308, 0.5603, 0.8032], ["O", 0.0954, 0.847, 0.4108], ["Ga", 0.2881, 0.3983, 0.3853], ["Ga", 0.0988, 0.4643, 0.4376], ["O", 0.4515, 0.9288, 0.8061], ["O", 0.1519, 0.3467, 0.4599], ["O", 0.2477, 0.0504, 0.5685], ["O", 0.3995, 0.515, 0.3358], ["Ga", 0.2569, 0.7924, 0.6568], ["O", 0.6445, 0.5623, 0.5021], ["Ga", 0.316, 0.9355, 0.8354], ["O", 0.4664, 0.1299, 0.388], ["O", 0.3664, 0.6341, 0.7301], ["O", 0.9792, 0.3069, 0.6027], ["Ga", 0.341, 0.0244, 0.7276], ["O", 0.5605, 0.8444, 0.733], ["O", 0.5995, 0.5115, 0.613], ["Ga", 0.8623, 0.7815, 0.7353], ["O", 0.6373, 0.9621, 0.6236], ["Ga", 0.7226, 0.6839, 0.6236], ["Ga", 0.7568, 0.3567, 0.6639], ["Ga", 0.3058, 0.4566, 0.5029], ["O", 0.9383, 0.8064, 0.809], ["O", 0.7457, 0.8624, 0.3804], ["O", 0.9448, 0.906, 0.5235], ["O", 0.2714, 0.397, 0.7828], ["O", 0.6951, 0.2357, 0.3269], ["Ga", 0.1018, 0.6585, 0.3009], ["O", 0.7466, 0.1728, 0.5391], ["O", 0.9366, 0.2027, 0.7717], ["Ga", 0.6301, 0.1665, 0.3873], ["Ga", 0.6888, 0.9062, 0.5673], ["Ga", 0.1406, 0.7054, 0.5174], ["O", 0.2206, 0.0293, 0.3457], ["Ga", 0.1403, 0.1164, 0.3678], ["O", 0.6676, 0.736, 0.2954], ["Ga", 0.8162, 0.1542, 0.6135], ["O", 0.0023, 0.9816, 0.334], ["O", 0.9926, 0.6116, 0.7512], ["Ga", 0.533, 0.6699, 0.7199], ["O", 0.3289, 0.1367, 0.4836], ["O", 0.7464, 0.569, 0.8477], ["O", 0.1494, 0.6304, 0.4594], ["O", 0.3479, 0.0058, 0.8945], ["Ga", 0.415, 0.7797, 0.495], ["O", 0.285, 0.6681, 0.8081], ["O", 0.4743, 0.2633, 0.6086], ["O", 0.1311, 0.8488, 0.5089], ["O", 0.8841, 0.5172, 0.6465], ["O", 0.7052, 0.2248, 0.6224], ["Ga", 0.3507, 0.5608, 0.8145], ["O", 0.0397, 0.8751, 0.7243], ["O", 0.4304, 0.0549, 0.2801], ["O", 0.9591, 0.5752, 0.8436], ["O", 0.8771, 0.1198, 0.4545], ["Ga", 0.3694, 0.0893, 0.6156], ["O", 0.7045, 0.275, 0.2361], ["O", 0.1133, 0.8052, 0.2893], ["O", 0.8147, 0.5193, 0.4173], ["Ga", 0.9567, 0.6445, 0.602], ["Ga", 0.9136, 0.697, 0.8623], ["O", 0.3397, 0.8838, 0.4672], ["O", 0.2194, 0.2479, 0.6155], ["O", 0.5242, 0.6213, 0.791], ["O", 0.2895, 0.7455, 0.547], ["O", 0.1049, 0.7828, 0.6282], ["O", 0.6507, 0.3545, 0.5291], ["Ga", 0.8331, 0.8599, 0.3234], ["Ga", 0.1104, 0.3218, 0.7541], ["O", 0.3555, 0.5285, 0.8788], ["O", 0.9313, 0.2785, 0.2805], ["O", 0.834, 0.6576, 0.5723], ["O", 0.5454, 0.8863, 0.5378], ["Ga", 0.6232, 0.2062, 0.5605], ["O", 0.5042, 0.1252, 0.7479], ["Ga", 0.3557, 0.0129, 0.339], ["O", 0.385, 0.3705, 0.5334], ["Ga", 0.3092, 0.6078, 0.3327], ["O", 0.3874, 0.4794, 0.4424], ["Ga", 0.7996, 0.7334, 0.5208], ["O", 0.8825, 0.739, 0.3432], ["O", 0.9934, 0.7925, 0.914], ["Ga", 0.0434, 0.8785, 0.657], ["O", 0.8232, 0.9525, 0.2655], ["O", 0.8817, 0.3562, 0.7034], ["O", 0.7557, 0.6112, 0.7533], ["Ga", 0.3961, 0.3831, 0.7507], ["Ga", 0.4025, 0.2125, 0.4258], ["Ga", 0.9912, 0.0262, 0.5708], ["O", 0.8645, 0.7527, 0.4576], ["O", 0.8668, 0.1252, 0.3515], ["O", 0.4713, 0.7538, 0.3375], ["O", 0.5494, 0.3658, 0.4358], ["O", 0.917, 0.5082, 0.307], ["O", 0.1034, 0.1651, 0.5317], ["Ga", 0.5462, 0.5161, 0.4463], ["Ga", 0.0987, 0.8723, 0.7853], ["O", 0.7568, 0.357, 0.7861], ["O", 0.3018, 0.2526, 0.3912], ["O", 0.5058, 0.7822, 0.2235], ["O", 0.3117, 0.51, 0.6272], ["O", 0.8191, 0.9089, 0.7331], ["O", 0.1322, 0.2677, 0.3529], ["O", 0.0678, 0.0545, 0.4335], ["Ga", 0.9962, 0.5299, 0.696], ["O", 0.0575, 0.4434, 0.7827], ["Ga", 0.8222, 0.2237, 0.4803], ["O", 0.3341, 0.8627, 0.3679], ["Ga", 0.4772, 0.9162, 0.5964], ["O", 0.037, 0.0152, 0.6344], ["Ga", 0.559, 0.4355, 0.5519], ["O", 0.8234, 0.0862, 0.6772], ["Ga", 0.8878, 0.3235, 0.7697], ["Ga", 0.8276, 0.3495, 0.285], ["Ga", 0.9324, 0.5144, 0.3761], ["Ga", 0.5923, 0.1256, 0.2729], ["O", 0.468, 0.0589, 0.5559], ["Ga", 0.5912, 0.2924, 0.7583], ["Ga", 0.0509, 0.1721, 0.4686], ["Ga", 0.5046, 0.3842, 0.6606], ["Ga", 0.8336, 0.1001, 0.2842], ["Ga", 0.7814, 0.0137, 0.4012], ["O", 0.6642, 0.0265, 0.2694], ["H", 0.4583, 0.6913, 0.2294], ["H", 0.3709, 0.4889, 0.2657], ["H", 0.2754, 0.5218, 0.2425], ["H", 0.6821, 0.3208, 0.2127], ["H", 0.0008, 0.8739, 0.9097], ["H", 0.3337, 0.4426, 0.8847], ["H", 0.5011, 0.0092, 0.7882], ["H", 0.431, 0.0297, 0.9063]]}, "definitions": "The barrier for holes is the channel's valence edge less the insulator's, and that for electrons is the insulator's conduction edge less the channel's. By our own rule, the glass's valence edge passes over one filled level for every 20 anions, which in oxides usually puts it 0.2 to 0.7 eV under the highest, and with nitrogen can put it further. Its conduction edge passes over up to as many empty levels that are spread over fewer than ten atoms.", "run_times": ["r²SCAN and HSE06 on the channel in our DFT code, 2 runs (3 to 12 atoms): 17 to 235 s each on 16 vCPUs (AMD EPYC, Intel Xeon).", "melt, quench and vibrations of the glass with PET-MAD, 6 runs (125 atoms): 2,142 to 2,286 s each on 4 vCPUs (AMD EPYC).", "r²SCAN relaxation of the glass in our DFT code, 6 runs (125 atoms): 135 to 645 s each on 16 vCPUs (AMD EPYC, Intel Xeon).", "levels of the glass in our DFT code, once with HSE06 and twice with dielectric-dependent PBE0, 6 runs (125 atoms): 434 to 827 s each on 16 vCPUs (AMD EPYC).", "melt and quench of the film with PET-MAD, 16 runs (182 atoms): 2,116 to 4,493 s each on 4 vCPUs (AMD EPYC).", "relaxation of the sheet on the film with PET-MAD and D3, 16 runs (218 atoms): 490 to 1,117 s each on 4 vCPUs (AMD EPYC).", "r²SCAN+rVV10 relaxation of the stack in our DFT code, 15 runs (218 atoms): 106 to 321 s each on 16 vCPUs (AMD EPYC, Intel Xeon).", "r²SCAN+rVV10 relaxation of the stack in our DFT code, with no result as it stopped with an error, 2 runs: 281 to 471 s each on 16 vCPUs (AMD EPYC, Intel Xeon)."]}